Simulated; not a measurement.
{"formula": "YCo4Sn4Ge2", "space_group": "I-42m", "property": "Mössbauer parameters", "of": {"nucleus": "119Sn"}, "method": {"name": "r²SCAN", "program": "dft", "known_error": "In our tests its isomer shifts missed 27 measured ones by 0.12 mm/s on average, and its splittings were typically a quarter off, and too large for tin(II)."}, "notes": ["The parameters are for atoms at rest. Velocities are for the γ ray of 23.87 keV. The splitting has the sign of eQVzz, for the excited level's tabulated quadrupole moment Q of −132 mb (Stone, IAEA, INDC(NDS)-0833, 2021).", "The hyperfine field rests on the calculated magnetic order, leaves out its orbital and dipolar parts, and isn't given as a value. At Sb in Pd₂MnSb it was 15% too large (Phys. Rev. C 13, OSTI 7362589).", "The isomer shift is against CaSnO₃ or SnO₂, from the density at the nucleus by a straight line that is fitted to the measured shifts of 27 sites. How well it ranks similar crystals hasn't been tested.", "Spin–orbit coupling is left out, which can move the gradients at and beside Sn. In our tests it moved some heavy elements' by next to nothing, and Bi's in Bi₂Se₃ by over half.", "The gradients are those of the magnetic state, whose order, uneven filling of the orbitals or slight distortion can give a site a gradient or an asymmetry that the structure's symmetry forbids.", "The remaining notes are on the crystal's structure and ground state.", "r²SCAN puts the magnetic metals Cr, Fe and Co too low in energy beside many of their compounds, so one that has been made can seem unstable, most of all where that element is among its competing phases. r²SCAN puts grey tin, the reference for Sn, about 0.1 eV per atom too far below white tin, the metal (against the real difference in Mehl et al., arXiv:2010.07168). So a metal's formation energy can be about 0.1 eV too high for each Sn atom, as our fit to measured intermetallics also finds, with a wide scatter. That changes its energy above the hull only where elemental Sn is a competing phase."], "caution": "The crystal's structure or ground state is in some doubt; see the notes after the results.", "structure": {"cell": {"a": 6.352, "c": 9.475}, "sites": [["Y", "2a", 0, 0, 0], ["Co", "8i", 0.1805, 0.1805, 0.4307], ["Sn", "8i", 0.1771, 0.1771, 0.7055], ["Ge", "4c", 0, 0.5, 0]], "relaxed_in": "r²SCAN", "starting_structure": "a calculated one from the Open Quantum Materials Database"}, "values": {"sites": {"Sn": {"isomer_shift_mm_per_s": 1.92, "quadrupole_splitting_mm_per_s": 1.97, "Vzz_1e21_V_per_m2": -23.3, "asymmetry": 0.36, "Vzz_axis": "towards a neighbouring Co", "contact_hyperfine_field_T": null}}}, "ground_state": {"method": "r²SCAN", "program": "dft", "energy_above_hull_meV_per_atom": 90, "magnetic_order": "ferromagnetic"}, "notes_on_the_results": {"notes": ["At Sn the calculation gives a contact hyperfine field of −2.8 T, counted as positive along the crystal's net spin moment.", "By Löwdin's projections, Sn's valence shell holds 1.43 s and 2.69 p electrons, of which the p orbital along the axis of Vzz holds 1.05 electrons, and the two across it 0.82 each on average. These counts move charge from anions to cations, so they compare only between sites with like neighbours, and to about 0.03 electron. In our tests such counts followed large changes of a gradient, but not always those of about 10%. In a few test crystals an s electron was worth about +3.6 mm/s of shift, and a p electron −0.4.", "The remaining notes are on the crystal's structure and ground state.", "DFT often gives a metal weak moments that the real one lacks, so this one's may not be real."]}, "run_times": {"this_property": ["r²SCAN single point with electric field gradients, 2 runs (11 atoms, spin-polarised): 53 s (8×8×8 k-mesh) and 86 s (10×10×10 k-mesh) on 16 vCPUs (AMD EPYC).", "r²SCAN single point (11 atoms, 8×8×8 k-mesh, spin-polarised): 55 s on 16 vCPUs (AMD EPYC).", "Together these used 52 vCPU-minutes."]}}